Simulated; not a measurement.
{"property": "core-level binding energies and their shifts (XPS)", "surface": "Si(100)-(2×1), with one OH and one H on each dimer, and every OH on the same side of the row", "species": "TaCl5 (tantalum pentachloride), adsorbed whole. Its Ta is bonded to 1 O of the surface. It accepts 1 hydrogen bond.", "series": ["Core levels after adsorption of compounds of Ta on Si(100)-(2×1), with one OH and one H on each dimer, and every OH on the same side of the row, changing the ligands", "Core levels after adsorption of the compounds MCl5 on Si(100)-(2×1), with one OH and one H on each dimer, and every OH on the same side of the row, changing the central atom M", "Core levels after adsorption of TaCl5 on the hydroxylated (100) faces of Si and Ge, changing the share of Ge", "Core levels after adsorption of TaCl5 on Si(100), changing how the surface is ended"], "slab": "The slab was cut from the bulk crystal, with 7 atomic layers and an H-capped back. The lowest 2 layers and their H are held. The best arrangements from annealing with the learned potential PET-MAD-S were at most 0.01 eV lower in DFT. Here its cell has 56 Si, 24 H, 4 O, Ta and 5 Cl in all, on 1.18 nm², which makes 0.85 of the added species per nm². The clean face is metastable, as a rearranged form of a slab of 84 atoms lies about 0.8 eV lower in r²SCAN+rVV10.", "definition": "A binding energy is the energy that takes one electron out of that atom's core shell, with the other electrons relaxed and the nuclei held, as in the main line of an X-ray photoelectron spectrum (XPS). It counts from the clean face's vacuum level, with the substrate's own lines held where they are on the clean face, as spectra are aligned in practice. A measured spectrum counts from the sample's Fermi level, and so lies several eV lower, so it's the distances between the lines here, the substrate's included, that compare with one. A shift is this line less the other, so that a positive one is a higher binding energy. Its initial-state part is the change in the depth of the shell's Kohn–Sham level without a hole, and its final-state part is the rest, which is negative where the hole is better screened. Satellites, multiplets and vibrations are left out.", "method": "Plane-wave PAW DFT in VASP 6.6.1, in r²SCAN, HSE06 and PBEsol, all on that one structure, with a cutoff of 450 eV, real-space projectors, Gaussian smearing of 0.05 eV, a shifted 2×2 mesh, and the Coulomb kernel cut off across the vacuum. The PAW files are Si_GW, H, O, Ta_pv and Cl_GW. Each energy is the difference of two self-consistent total energies, with and without the hole (ΔSCF). The hole is spherical and has no spin, and the rest of the core is frozen. The runs have no spin. The electron leaves the slab. Our own classical correction turns the thin slab, with a hole in every cell, into a thick solid with one hole. It treats the hole as a charge in a layered dielectric (after Komsa and Pasquarello, Phys. Rev. Lett. 110, 095505, 2013), whose permittivity is the slab's own answer to a field in r²SCAN. With a hole the bands' fillings are held, with few or no empty bands, so VASP's warnings of too few bands and of their order are expected. The energy is minimised until a step gains under 3 meV, or for at most 16 steps (twice, if those still gain over 30), in PBEsol from the ground state's orbitals, and then in each other functional from the last one's. That aims at the state which grows out of the ground state, though where the hole pulls an empty level down, electrons can drift into it. HSE06 took one point of that mesh, plus r²SCAN's change from there to the whole mesh. Charges are Bader's, from critic2, and count the hole's own. They're only a rough guide to a shift, since a hole makes its atom's basin swell, and the border between two atoms of one element moves easily. So a species' gain of Bader electrons overstates what the hole draws from the slab, most of all where its atom is bonded to the surface. A bond here is a distance within about 0.4 Å of the sum of two covalent radii.", "scale": "The calculation gives only differences, so each functional is made to match one measured line of each element, which no shift depends on: Ta 4f7/2 at 21.6 eV from the Fermi level in tantalum (as given by the X-Ray Data Booklet), with HSE06 made to match r²SCAN on TaCl5 gas instead; Cl 2p3/2 at 207.39 eV in HCl gas (as given by Beach, 1985); O 1s at 539.9 eV in H2O gas (as given by Ozaki et al., 2016); Si 2p3/2 at 107.1 eV in SiH4 gas (our estimate from the 107.3 eV that Ozaki et al., 2016 give for Si 2p, which we take for the doublet's centre). ", "known_errors": "Our lab check was on bare and ended faces of Si, Ge, diamond and SiC, small organic molecules on Si and Ge, and bare III–V faces. r²SCAN missed 31 measured shifts between two lines of one element in one sample by 0.12 eV on average, or 25% of their mean size (HSE06 by 0.12 eV and PBEsol by 0.14 eV), and by 0.6 at most, and had the right sign in 24 of the 25 of 0.2 eV or more. It missed 6 distances between lines of unlike elements by 0.17 eV on average, or 0.06% (HSE06 by 0.16 eV and PBEsol by 0.24 eV), and by 0.3 at most. In a change of those from one species or surface to another it missed by 0.23 eV, or 25% of the changes' mean size. That met our own marks. It had no case like this one, with such a species on this sort of substrate, so these values' errors may be larger. A transition metal's own line in a compound is less sure: r²SCAN missed 6 measured shifts of Ti, Cr, Fe and Co between gases by 0.45 eV on average, or 18% (HSE06 by 0.30 eV). The scale of Ta is set in a metallic crystal, and carries over to other materials less well. On such scales r²SCAN's binding energies of gases were off from measurements by -0.1 to +0.1 eV for Sn, -1.2 to -0.3 eV for Ti, -1.1 to -0.3 eV for Cr, +0.3 to +0.4 eV for Fe and +0.2 to +0.9 eV for Co (at most 0.3%), and no other element was tested. A distance between such a line and another element's has that error too, and shifts between like compounds should be surer. On the molecules by which we chose the PAW files, r²SCAN's shifts differed on average from those of all-electron PySCF, whose whole core relaxes, by 0.19 eV for Ta (6%; 3 molecules; 0.07 eV in the final-state part alone), 0.09 eV for Cl (3%; 7 molecules; 0.03 eV in the final-state part alone), 0.03 eV for O (2%; 8 molecules; 0.05 eV in the final-state part alone) and 0.18 eV for Si (7%; 6 molecules; 0.11 eV in the final-state part alone). In tests on a few insulators and semiconductors, a line moved by 0.03 eV on average and 0.16 at most with the holes twice as far apart, at the same coverage (21 holes, in PBEsol); by 0.03 eV on average and 0.10 at most with a thicker slab (9 holes, in PBEsol); by 0.01 eV on average and 0.08 at most with a finer k-mesh (15 holes, in PBEsol); by 0.03 eV on average and 0.13 at most with a cutoff of 600 eV and exact projectors (9 holes, in r²SCAN). No shift of a surface species from a free molecule was checked against measurements, and such a one also has the error of the face's vacuum level. The lines are for this coverage, and include the field of the species in the other cells. In three PBEsol tests outside metals, a quarter of the coverage moved a line by 0.14 to 0.37 eV, or 14 to 27% of the species' change to the vacuum level. A line also depends on its structure: bonds 0.02 Å shorter moved one molecule's Hf 4f by 0.22 eV.", "substrate": {"about": "Its own lines are of a hole on one atom near the clean slab's middle, which is only 6 Å under its outermost atoms, moved by their initial-state shifts to the mean of that element's atoms there.", "binding_energy_eV": {"Si 2p3/2": {"r²SCAN": 103.57, "HSE06": 103.68, "PBEsol": 103.71}}, "standard_deviation_of_those_atoms'_levels_in_r²SCAN_eV": {"Si": 0.15}, "electronic_permittivity_in_the_slab's_middle_in_r²SCAN": 11.3, "change_of_the_vacuum_level_from_the_clean_face's_in_r²SCAN_eV": 0.71}, "lines": [{"line": "Ta 4f7/2", "atom": "Ta1", "which_is": "Ta in TaCl5, bonded to 5 Cl, and to O of the surface", "atoms_like_it_with_itself": 1, "bond_lengths_ang": {"Cl": [2.27, 2.32, 2.33, 2.35, 2.38], "surface O": [2.16]}, "height_over_the_clean_face's_outermost_heavy_atom_ang": 1.8, "doubt": "Its energy was slow to settle, probably as electrons drifted into a level that the hole pulls down. So every functional's value may include some or all of that transfer, and a measured line may be split, or lie higher. ", "binding_energy_eV": {"r²SCAN": 31.02, "HSE06": 31.19, "PBEsol": 30.5}, "shifts": [{"from": "free TaCl5's Ta bonded to 5 Cl", "eV": {"r²SCAN": -2.83, "HSE06": -2.65, "PBEsol": -2.75}, "initial-state_part_in_r²SCAN_eV": -0.63, "final-state_part_in_r²SCAN_eV": -2.2}], "in_r²SCAN": {"bader_charge_without_and_with_the_hole_e": [2.58, 2.22], "species'_gain_of_bader_electrons_with_the_hole": 0.57, "correction_for_the_hole's_images_already_included_eV": 2.83}}, {"line": "Cl 2p3/2", "atom": "Cl2", "which_is": "Cl in TaCl5, bonded to Ta", "atoms_like_it_with_itself": 5, "bond_lengths_ang": {"Ta": [2.35]}, "height_over_the_clean_face's_outermost_heavy_atom_ang": 0.5, "binding_energy_eV": {"r²SCAN": 203.44, "HSE06": 203.48, "PBEsol": 203.4}, "shifts": [{"from": "free TaCl5's Cl bonded to Ta (the mean of 5 such atoms, at 205.97 eV in r²SCAN, which lie from 205.54 to 206.26)", "eV": {"r²SCAN": -2.53, "HSE06": -2.52, "PBEsol": -2.56}, "initial-state_part_in_r²SCAN_eV": -1.06, "final-state_part_in_r²SCAN_eV": -1.47}], "in_r²SCAN": {"bader_charge_without_and_with_the_hole_e": [-0.57, 0.05], "species'_gain_of_bader_electrons_with_the_hole": 0.12, "range_of_the_like_atoms'_initial-state_shifts_from_this_one_eV": [-0.05, 0.4], "correction_for_the_hole's_images_already_included_eV": 3.02}}, {"line": "O 1s", "atom": "O3", "which_is": "surface O bonded to H and Si, and to Ta of the species", "atoms_like_it_with_itself": 1, "bond_lengths_ang": {"H": [1.0], "Si": [1.74], "species Ta": [2.16]}, "hydrogen_bonds": ["donated to O, 1.73 Å from the H"], "height_over_the_clean_face's_outermost_heavy_atom_ang": -0.1, "binding_energy_eV": {"r²SCAN": 537.26, "HSE06": 537.27, "PBEsol": 537.16}, "in_r²SCAN": {"bader_charge_without_and_with_the_hole_e": [-1.47, null], "correction_for_the_hole's_images_already_included_eV": 2.86}}], "agreement_of_the_functionals": {"shifts_whose_sign_they_agree_on": 2, "shifts_whose_sign_they_disagree_on": 0, "their_mean_span": "0.11 eV, or 4% of the shifts' mean size"}, "clean_face's_top_atoms'_binding_energies_in_r²SCAN_eV": ["O bonded to H and Si, 0.0 Å deep: 536.60"], "structure": {"about": "In Å, with z along the outward normal. The atoms with lines are numbered, and the rest of the species and the slab's nearest atoms follow.", "cell_ang": [[10.872, 0.0, 0.0], [0.0, 10.872, 0.0], [0.0, 0.0, 25.0]], "atoms": ["Ta1 0.00 0.00 0.00", "Cl2 -1.94 -0.05 -1.33", "O3 1.02 0.27 -1.89", "Cl -1.08 -0.38 1.96", "Cl 2.15 0.02 0.89", "Cl -0.07 2.31 0.05", "Cl 0.30 -2.31 -0.52", "H 1.68 1.01 -1.82", "Si 1.14 -0.53 -3.42", "H -1.91 -2.86 -1.15", "O 2.93 2.21 -1.93", "H -2.31 2.85 -1.94", "Si 2.00 1.20 -4.75", "O -2.46 -3.24 -1.85", "H 5.78 0.06 -1.95", "H 3.19 -2.60 -1.95", "H 3.41 2.47 -1.14", "H 0.40 -5.41 -1.95", "Si 2.80 -2.28 -3.35", "Si -0.78 -1.49 -4.44", "Si 3.72 2.08 -3.42"]}, "run_times": ["the ground state of a slab in VASP, in PBEsol and then r²SCAN, with its answer to a field (90 atoms): 515 s on 16 vCPUs (AMD EPYC).", "the ground state of a slab in VASP, in PBEsol and then r²SCAN and then HSE06 (90 atoms): 517 s on 16 vCPUs (AMD EPYC).", "a core hole of a slab in VASP, in PBEsol and then r²SCAN, 3 runs (90 atoms): 344 to 476 s each on 16 vCPUs (AMD EPYC).", "a core hole of a slab in VASP, in PBEsol and then r²SCAN and then HSE06, 3 runs (90 atoms): 488 to 694 s each on 16 vCPUs (AMD EPYC).", "a core hole of a slab in VASP, in r²SCAN (90 atoms): 457 s on 16 vCPUs (AMD EPYC).", "a core hole of a slab in VASP, in r²SCAN and then HSE06 (90 atoms): 1,105 s on 16 vCPUs (AMD EPYC)."]}